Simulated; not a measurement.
{"formula": "Nb4GaC2As", "space_group": "P-6m2", "property": "electric field gradients and quadrupole couplings", "method": {"name": "r²SCAN", "program": "dft", "known_error": "In our tests on 74 crystals, 83 quadrupole couplings of various elements lay typically 10% from the measured ones, and within 25% four times in five, though small ones can be far off."}, "notes": ["The gradients are for atoms at rest. Vzz is the tensor's principal value of largest size. A coupling is the size of eQVzz/h, for the isotope's tabulated quadrupole moment Q (Stone, IAEA, INDC(NDS)-0833, 2021). A site's number counts its element's sites in the structure's order.", "At Nb1, Nb2, Ga and C, a coarser mesh of k-points may change the gradient by up to a quarter, or by 0.04 × 10²¹ V/m² where it is small."], "values": {"sites": {"Nb1": {"Vzz_1e21_V_per_m2": 0.51, "asymmetry": 0.0, "isotope": "93Nb", "quadrupole_coupling_size_MHz": 3.93, "highest_NQR_line_MHz": 0.655}, "Nb2": {"Vzz_1e21_V_per_m2": 1.63, "asymmetry": 0.0, "isotope": "93Nb", "quadrupole_coupling_size_MHz": 12.6, "highest_NQR_line_MHz": 2.11}, "Ga": {"Vzz_1e21_V_per_m2": -13.3, "asymmetry": 0.0, "isotope": "69Ga", "quadrupole_coupling_size_MHz": 55.0, "highest_NQR_line_MHz": 27.5}, "C": {"Vzz_1e21_V_per_m2": 0.14, "asymmetry": 0.0}, "As": {"Vzz_1e21_V_per_m2": -4.56, "asymmetry": 0.0, "Vzz_axis": "along c", "isotope": "75As", "quadrupole_coupling_size_MHz": 34.3, "highest_NQR_line_MHz": 17.1}}}, "structure": {"cell": {"a": 3.256, "c": 12.576}, "sites": [["Nb", "2g", 0, 0, 0.3514], ["Nb", "2h", "1/3", "2/3", 0.1665], ["Ga", "1a", 0, 0, 0], ["C", "2i", "2/3", "1/3", 0.2566], ["As", "1d", "1/3", "2/3", 0.5]], "relaxed_in": "r²SCAN", "starting_structure": "a calculated one from the Open Quantum Materials Database"}, "ground_state": {"method": "r²SCAN", "program": "dft", "energy_above_hull_meV_per_atom": 18, "magnetic_order": "none"}, "notes_on_the_results": {"notes": ["By Löwdin's projections, As's p orbital along the axis of Vzz holds 1.28 electrons, and the two across it 1.19 each on average. These counts move charge from anions to cations, so they compare only between sites with like neighbours, and to about 0.03 electron. In our tests an imbalance of under 0.2 electron followed the gradient poorly."]}, "run_times": {"this_property": ["r²SCAN single point with electric field gradients (8 atoms, 4,375 k-points): 16 s on 16 vCPUs (AMD EPYC).", "r²SCAN single point with electric field gradients (8 atoms, 1,815 k-points): 27 s on 4 vCPUs (AMD EPYC).", "r²SCAN single point (8 atoms, 900 k-points): 23 s on 4 vCPUs (AMD EPYC).", "Together these used 7.6 vCPU-minutes."]}}